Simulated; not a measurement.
{"formula": "Fr2LiYbCl6", "space_group": "Fm-3m", "property": "magnetic ordering temperature, exchange couplings and magnons", "method": {"name": "r²SCAN+rVV10 fit to collinear orders' energies, with a classical Monte Carlo", "program": "The DFT code and UppASD 6.0.2", "known_error": "Our tests had too few crystals with such spins to give its error."}, "notes": ["These values belong to the calculated collinear order, which may well not be the real one, and another order would have others.", "The couplings are from the energies of collinear orders, with the relaxed crystal held. 8 runs were made, in cells of up to 40 atoms. The k-meshes have 16 to 36 points. The order's distortion, which is averaged out of the structure, is left out of these runs too. It lowers the calculated order, so the model can understate that order's stability and its ordering temperature.", "The Curie–Weiss temperature is much rougher than an ordering temperature, and can have the wrong sign where couplings compete.", "With the same couplings, quantum spins S would have mean-field and Curie–Weiss temperatures (S + 1)/S times as large as these classical ones.", "The remaining notes are on the crystal's structure and ground state.", "Nearly all the compounds of Fr from which the hull is built are copies of like elements' compounds, so a missing competing phase is likelier than usual.", "r²SCAN binds trivalent Yb too weakly, by about 0.6 eV for each Yb atom beyond its usual error, and divalent YbCl₂ by 0.4, in our tests against measurement. It also puts Yb's filled 4f levels too high, which narrows the gap of a compound of divalent Yb or closes it.", "Beside the open 4f shell of trivalent Ce, Eu or Yb, the gap in r²SCAN+rVV10 usually opens at the 4f levels, and was 4 to 8 times too narrow in our tests on five oxides.", "r²SCAN+rVV10 can choose the wrong magnetic order, or give one to a crystal that really has none."], "caution": "Some of these results are doubtful; see the notes after them.", "structure": {"cell": {"a": 10.408}, "sites": [["Fr", "8c", 0.25, 0.25, 0.25], ["Li", "4a", 0, 0, 0], ["Yb", "4b", 0.5, 0.5, 0.5], ["Cl", "24e", 0.2505, 0, 0]], "relaxed_in": "r²SCAN+rVV10", "starting_structure": "a guess, made by putting other elements into another crystal's structure, with its cell estimated from like compounds, by learned potentials and a fit to DFT's volumes"}, "values": {"curie_temperature_K": null}, "ground_state": {"method": "r²SCAN+rVV10", "program": "dft", "energy_above_hull_meV_per_atom": 0, "magnetic_order": "ferromagnetic", "kind_of_order_is_decided_in_this_method": false}, "notes_on_the_results": {"notes": ["The fit is too poor for any of the figures below to be given as a value. Such a misfit comes from couplings of more than two spins, from orbitals that are filled differently in different orders, or from longer couplings than could be fitted.", "They are fitted to E = −Σ J e·e over pairs of unit vectors, so a positive J favours parallel spins. There is 1 coupling, out to 7.4 Å, which takes in those of longer bonds. The fit misses the energies by 39 meV per spin, where those energies span 110 meV per spin. The spins are Yb 1.0 μB, by the orders' net moments. Spin–orbit coupling is left out, and the functional describes the f moments of Yb badly, so what follows may be far from the truth.", "The chief couplings in meV, each with the first atom's number of such neighbours: Yb–Yb −6.83 (12 at 7.36 Å).", "All of one atom's couplings add up to: Yb −81.9 meV.", "Cooled in UppASD, the model ends in a spiral or canted state, 55 meV per spin below this order. In that state the Yb–Yb pairs at 7.36 Å that are parallel in this order have a mean cosine of −0.33. The gain is under twice what the fit misses its own energies by, so it doesn't show which state is really lower.", "In a classical Monte Carlo (UppASD) the cooled state orders at 36 K, against 106 K in mean field. That state isn't the collinear order that was calculated. In one direction its order has next to no stiffness, since its layers or chains are hardly coupled or since couplings cancel, and a lone layer or chain of such spins never quite orders. So the Monte Carlo's figure is only an estimate: the temperature at which the order spreads across the finite sample that was simulated, or across one of its layers. Whether and where the real crystal orders would depend on its anisotropy and on quantum fluctuations, which are left out. The Curie–Weiss temperature is −317 K for these classical spins.", "The remaining notes are on the crystal's structure and ground state.", "The magnetic order is undecided, since the states that were compared may fill their orbitals differently.", "A distortion to a lower symmetry strains the crystal by up to 0.5%, which is averaged out in the structure that is given."]}, "run_times": {"this_property": ["r²SCAN+rVV10 single point, 8 runs (spin-polarised): from 34 s (20 atoms, 36 k-points) to 4.8 min (40 atoms, 16 k-points) on 16 vCPUs (Intel Xeon), summing to 17 min.", "UppASD, classical Heisenberg Monte Carlo temperature scan with the model's ground state (1 spin and 6 couplings per cell, supercells of some thousands of spins): 27 s on 16 vCPUs (AMD EPYC).", "Together these used 4.6 vCPU-hours."]}}